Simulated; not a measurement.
{"film": "amorphous In–Ga–Zn oxide (In:Ga:Zn = 5:1:3)", "defect": "one H in an oxygen vacancy", "method": "Plane-wave PAW DFT in VASP 6.6.1, with the potentials In_d, Ga_d_GW, Zn, O and H, at 450 eV, in a periodic amorphous cell of about 72 metal atoms, made self-consistent at the one k-point (¼, ¼, ¼). Each run begins with a rough one in PBEsol, which in a charged cell gives a BRMIX warning, as it starts from neutral atoms. Every run is a single point at a structure that r²SCAN relaxed in our DFT code, in a cell that a learned potential had quenched. A defect's structure is a minimum from a search about one site. It needn't be the lowest there, nor its charge the stable one. The cell has one defect for about 100 O, and a uniform background cancels any charge. Its O are matched to the perfect film's by the least movement, which also names any vacant site, and a distance from the defect is from the nearest of that site and its H. r²SCAN and LAK are meta-GGAs, and HSE06 is a screened hybrid. A shift is a core electron's binding energy, as XPS sees it, less its element's mean in the perfect cell. An initial-state shift has no hole, and is that of the depth of r²SCAN's 1s level, for the metals too. A shift with the hole comes from the cost in total energy of taking an electron from one atom's O 1s, In 3d, Ga 2p or Zn 2p shell and out of the cell, while the valence electrons relax, without spin, and the atoms and the other core electrons are held. That cost less the 1s level's depth is set against its mean over eight O, or two atoms of that metal, drawn at random from the perfect cell, and the difference is added to the initial-state shift. A defect's cell is aligned with the perfect one on the levels of the half of the atoms that lie furthest from the defect. The atoms described are any hydroxyl's O, the nearest metal to any H on metal and, where electrons are trapped, the nearby metal or pair of metals whose spheres gain most s electrons in r²SCAN. Beside an H, those must also match the metals that hold the electrons in our DFT code. If that leaves no O or no metal, the most changed one is added, which is that within 4 Å whose 1s level the defect moves most, up or down. In, Ga and Zn count as bonded to O within 2.65, 2.35 and 2.5 Å, and to H within 2.45, 2.2 and 2.25, and H to O within 1.3.", "film's_making": "The film is modelled by 6 cubic, periodic and stoichiometric cells of 168 atoms, with no surface and no hydrogen of their own. A learned potential cooled each from a melt, at 10 K/ps from 1,900 to 700 K, at no pressure. 2 more of this film's cells were dropped for beginning to crystallise. r²SCAN relaxed the cells to zero pressure, though a cube keeps a shear stress of about 1 GPa, and aged them: it put a vacancy (neutral, and +2) or a proton at each O, or a hydride beside each metal atom, relaxed, undid that and relaxed again, and kept any form that was over 0.04 eV lower with no O–O or metal–metal bond. A wider search can still find lower ones. A sputtered or ALD film isn't made so, and its structure may differ.", "known_errors": "An initial-state shift can have the wrong sign beside a defect: in our first 450 or so defects, r²SCAN's hole added 0.4 to 1.0 eV at a hydroxyl, and took 0.3 to 1.0 eV from a metal with trapped electrons, 0.2 ± 0.1 from a hydride's metal and 0.1 ± 0.2 from an O beside a vacancy. Beside a charged defect that was alone, with no free carriers, the shifts would be roughly 0.2 eV higher for each positive charge and lower for each negative one, which can be 100% of them, and that isn't added. The few drawn atoms leave the zero of the shifts with a hole unsure by about 0.04 eV, or 8% of a shift of 0.5 eV. In five defects' cells, a cutoff of 600 eV or four k-points moved r²SCAN's shifts by at most 0.01 eV, or 2% of their mean size. Between gases, such shifts were within about 5% of those of PySCF with all electrons, though each metal had only two or three gases. No larger cell was tried, and no second code has repeated a film.", "lab_check": "Against hydroxyls' measured O 1s shifts in eight crystalline hydroxides and oxyhydroxides, r²SCAN's were 14% (0.16 eV) off on average, mostly too small, which passes our bar of 25%. LAK's and HSE06's were 12% off. In amorphous InGaZnO₄, ZnGa₂O₄ and ZnAl₂O₄, seven separations of O 1s from a metal's line, less the same in that metal's own oxide, were 92% (0.23 eV) off in r²SCAN, which misses that bar, though the sources themselves scatter by 0.1 to 0.3 eV. The shifts of metal–metal bonds in GaSe and InSe had the right sign and were 33% too small, but are too few for a test. No shift at a vacancy or a hydride was checked.", "series": "XPS shifts: single H atoms in oxygen vacancies in amorphous In–Ga–Zn oxide (In:Ga:Zn = 5:1:3)", "cell": {"name": "cell 4, site 84", "atoms_with_no_defect": "In40 Ga8 Zn24 O96", "side_Å": 13.02, "film's_density_g/cm³": 6.31}, "charge": "+1", "hydrogen_is": "H on metal", "metals_about_the_vacant_site_in_the_perfect_film": "In2Zn2", "atoms_within_4_Å_of_the_defect_or_described_below,_by_their_numbers_in_this_cell,_xyz_in_Å": "the vacant site: -0.39 0.15 -0.19; H 167: 0.00 0.00 0.00; Zn 65: -0.19 0.84 1.40; In 1: 2.18 -0.32 -0.74; Zn 54: 0.13 -1.87 1.61; In 4: -0.05 2.28 -1.54; O 144: 0.28 2.65 0.56; O 95: 1.68 -2.14 0.23; O 97: 0.92 -0.31 2.64; O 78: -0.86 1.06 -2.91; O 132: 1.89 1.56 -1.63; O 148: 1.20 -1.39 -2.42; Ga 43: -0.33 -0.68 -3.22; O 134: -1.82 -1.86 1.85; O 149: -1.61 0.99 2.70; O 98: -1.79 -1.57 -2.59; O 129: -3.63 0.66 -0.16; Zn 68: -3.22 -0.70 -1.67; O 127: 3.11 0.94 0.74; O 133: -1.99 3.28 -1.13; Zn 58: 1.24 -3.14 -1.49; Zn 53: 2.87 0.06 2.46; Zn 70: -3.40 1.44 1.94; In 28: 2.42 3.10 0.71", "about_this_form": ["The film doesn't go back once this defect is undone, so its changes include a lasting rearrangement."], "atoms": [{"line": "O 1s of atom 78", "is": "the most changed O within 4 Å", "neighbours_(and_how_many_O_each_metal_has)": "Ga at 1.84 Å (4 O), Zn at 1.96 Å (4 O), In at 2.01 Å (5 O)", "from_the_defect_Å": 2.9, "in_the_perfect_film": "Ga at 1.90 Å (4 O), Zn at 2.05 Å (4 O), In at 2.12 Å (6 O), Zn at 2.24 Å (4 O)", "moved_from_there_Å": 0.51, "initial-state_shift_in_r²SCAN_eV": -0.26, "of_which_the_change_from_the_perfect_film_eV": -0.52, "shift_with_the_hole_eV": {"r²SCAN": -0.04, "LAK": -0.04, "HSE06": -0.05}}, {"line": "Zn 2p of atom 65", "is": "the nearest metal to an H on metal", "neighbours": "O at 1.93, 2.02 and 2.06 Å; H at 1.64 Å; nearest metal Zn at 2.74 Å", "from_the_defect_Å": 1.64, "in_the_perfect_film": "O at 1.94, 1.98, 1.98 and 1.98 Å; nearest metal Zn at 2.88 Å", "moved_from_there_Å": 0.24, "initial-state_shift_in_r²SCAN_eV": 0.76, "of_which_the_change_from_the_perfect_film_eV": 0.54, "shift_with_the_hole_eV": {"r²SCAN": 0.38, "LAK": 0.36, "HSE06": 0.35}}], "other_atoms_within_4_Å": {"columns": "the atom (and its neighbours), its distance from the defect in Å, its initial-state shift in r²SCAN, and the change in that from the perfect film, in eV", "rows": ["In 1 (5 O and 1 H, was 6 O) 2.33 0.15 0.10", "Zn 54 (4 O) 2.47 0.21 -0.02", "In 4 (5 O, was 6 O) 2.54 -0.11 0.09", "O 144 (In3Zn) 2.70 0.61 0.13", "O 95 (In2Zn2) 2.73 0.30 -0.06", "O 97 (Zn4) 2.81 0.33 -0.23", "O 132 (In3) 2.94 -0.30 0.12", "O 148 (In2GaZn) 3.04 0.05 0.03", "Ga 43 (4 O) 3.13 -0.38 -0.23", "O 134 (InGaZn, was InGaZn2) 3.19 0.20 -0.45", "O 149 (In2Zn2) 3.25 0.36 0.03", "O 98 (GaZn2) 3.26 -0.56 0.06", "O 129 (In2Zn2) 3.28 0.01 -0.10", "Zn 68 (4 O) 3.30 0.08 -0.57", "O 127 (In3Zn) 3.33 0.36 -0.06", "O 133 (In4) 3.64 0.22 0.24", "Zn 58 (4 O) 3.69 -0.03 -0.02", "Zn 53 (4 O) 3.78 -0.16 -0.12", "Zn 70 (5 O) 3.91 -0.06 0.26", "In 28 (5 O) 4.00 0.54 0.13"]}, "initial-state_shifts_in_r²SCAN_of_the_cell's_95_O": {"mean_change_from_the_perfect_film_of_the_12_within_4_Å_eV": -0.06, "greatest_eV": {"here": 0.82, "at_the_same_sites_in_the_perfect_film": 0.92}, "number_over_+0.8_eV": {"here": 1, "at_the_same_sites_in_the_perfect_film": 1}}, "rough_addition_to_the_shifts_beside_the_defect_if_it_were_alone,_with_no_background_or_free_carriers,_as_a_point_charge_in_the_film's_calculated_static_permittivity_eV": 0.18, "mean_seconds_for_one_hole_on_16_vCPUs,_with_the_last_two_starting_from_r²SCAN's_orbitals": {"the start in PBEsol": 244, "r²SCAN": 393, "LAK": 571, "HSE06": 2470}, "run_times": ["r²SCAN ground state, with core levels and field gradients, in VASP, 2 runs (168 atoms): 646 to 714 s each on 16 vCPUs (AMD EPYC).", "single points with a core hole in r²SCAN, then LAK, then HSE06, in VASP, 2 runs (168 atoms): 3,615 to 3,743 s each on 16 vCPUs (AMD EPYC).", "LAK ground state, with core levels and field gradients, in VASP (168 atoms): 664 s on 16 vCPUs (AMD EPYC).", "HSE06 ground state, with core levels and field gradients, in VASP (168 atoms): 2,744 s on 16 vCPUs (Intel Xeon)."]}